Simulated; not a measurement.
{"formula": "BaAgAuSnSe4", "space_group": "C2", "property": "piezoelectric response", "method": {"name": "r²SCAN+rVV10, from the Berry phases and stresses of strained cells, the Born charges and the vibrations at Γ, at 0 K, with the response to a field in r²SCAN", "program": "dft", "known_error": "In our tests of r²SCAN on three crystals like wurtzite, d₃₃ was 2 to 20% from the measured one, and a soft crystal's coefficients, or those whose electrons' and atoms' parts largely cancel, can be much further off."}, "notes": ["The coefficients are the independent ones of one domain, in Voigt's notation, with x along a and y in the plane of a and b. e is for a held strain, and d for a free crystal. Both change sign in the inverted crystal.", "The values leave out spin–orbit coupling.", "The remaining notes are on the crystal's structure and ground state.", "r²SCAN+rVV10 puts Cu's and Ag's filled d levels too high, so such a compound's gap is typically 0.6 to 1.1 eV too narrow, and can close."], "structure": {"cell": {"a": 10.157, "b": 8.412, "c": 7.007, "beta": 130.7}, "sites": [["Ag", "2a", 0, 0, 0], ["Ba", "2b", 0, 0.3293, 0.5], ["Au", "2a", 0, 0.6582, 0], ["Sn", "2b", 0, 0.8307, 0.5], ["Se", "4c", 0.189, 0.6562, 0.896], ["Se", "4c", 0.1906, 0.0087, 0.4785]], "relaxed_in": "r²SCAN+rVV10", "starting_structure": "a calculated one from the Open Quantum Materials Database"}, "values": {"largest_longitudinal_e_C_per_m2": 0.25, "largest_longitudinal_d_pC_per_N": 14.2, "largest_shear_d_pC_per_N": 31.8, "size_of_hydrostatic_d_pC_per_N": 1.2, "largest_longitudinal_g_mV_m_per_N": 120, "largest_thickness_coupling_k2_percent": 1.3, "largest_shear_thickness_coupling_k2_percent": 6.2, "largest_clamped_film_e31f_C_per_m2": 0.36, "largest_harvesting_figure_GPa": 1.1, "e_C_per_m2": {"e14": 0.14, "e16": 0.19, "e21": 0.13, "e22": -0.05, "e23": 0.01, "e25": 0.04, "e34": 0.09, "e36": 0.09}, "d_pC_per_N": {"d14": 17.7, "d16": 21.7, "d21": 4.7, "d22": -4.1, "d23": 0.6, "d25": 8.1, "d34": 10.8, "d36": 11.3}, "elastic_constants_GPa": {"C11": 67.5, "C12": 24.0, "C13": 28.1, "C22": 43.3, "C23": 23.5, "C33": 59.5, "C44": 11.9, "C55": 12.8, "C66": 11.2, "C15": -12.9, "C25": 0.5, "C35": -7.6, "C46": -3.2}}, "ground_state": {"method": "r²SCAN+rVV10", "program": "dft", "energy_above_hull_meV_per_atom": 13, "magnetic_order": "none"}, "notes_on_the_results": {"notes": ["The longitudinal e is largest in size along (x, y, z) = (0.72, 0.56, 0.42), at +0.25 C/m². Of that, −0.07 comes from the electrons with the atoms held, and +0.32 from the atoms' shifts.", "A plate's most nearly longitudinal thickness vibration has a coupling k² of up to 1.3%, with the plate's normal along (x, y, z) = (0.66, 0.56, 0.50). Along it, the static permittivity with the cell held is 12.8, and the stiffness against stretching is 40 GPa. A shear thickness vibration's k² is up to 6.2%, with the normal along (x, y, z) = (0.81, 0.00, 0.58). Its motion is along (x, y, z) = (0.00, 1.00, 0.00), with an e of 0.26 C/m² in size and a stiffness at zero field of 8.4 GPa. The static permittivity along that normal is 14.2.", "In a film that its substrate holds in the plane, the transverse coefficient e₃₁,f, which is the charge on its faces for a stretch in the plane, is up to 0.36 C/m² in size, with the film's normal along (x, y, z) = (0.80, 0.49, 0.35). With that normal, e₃₁,f is −0.36 C/m² for a stretch along (x, y, z) = (−0.31, 0.83, −0.46), against −0.12 for one across that. Of the −0.36, +0.10 comes from the electrons with the atoms held, and −0.46 from the atoms' shifts. The harvesting figure e₃₁,f²/ε is up to 1.1 GPa, with the normal along (x, y, z) = (0.78, 0.51, 0.35), where the film's relative permittivity is 13.1.", "In size, the largest longitudinal d is 14.2 pC/N, along (x, y, z) = (0.69, 0.55, 0.47). The largest voltage coefficient g of a plate with electrodes on its faces, which is d over the free crystal's permittivity, both along its normal, is 120 mV m/N, along (x, y, z) = (0.68, 0.59, 0.44). The largest shear coefficient of any cut is 31.8 pC/N in size, with the field along (x, y, z) = (0.82, 0.00, 0.57), and the shear in a plane that contains the field. The hydrostatic coefficient, which is the polarisation that an equal pressure on all sides gives, is 1.2 pC/N in size. For a field along the polar axis, in whichever sense gives the larger result, the least of the three principal strain coefficients is −4.1 pC/N."]}, "run_times": {"this_property": ["r²SCAN+rVV10 finite-difference Γ-point phonons with their ground state (8 atoms, 180 k-points): 3.0 min on 16 vCPUs (AMD EPYC).", "r²SCAN DFPT permittivity and Born charges with their ground state (8 atoms, 180 k-points, further k-points of its own for the field's response): 2.0 min on 16 vCPUs (AMD EPYC).", "r²SCAN+rVV10 single point with Berry-phase polarisation, 9 runs (8 atoms, 7×7×7 k-mesh): 18 to 30 s each on 16 vCPUs (AMD EPYC), summing to 3.5 min.", "Together these used 2.3 vCPU-hours."]}}